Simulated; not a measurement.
{"formula": "AgTaS3", "space_group": "Cmcm", "property": "optical response and colour of a metal", "method": {"name": "r²SCAN", "program": "dft", "known_error": "In our tests on 21 metals, its reflectance near 633 nm missed the measured one by 4 percentage points in the median, but by 19 to 28 in copper, TiN and AuAl₂, and in an earlier test by 38 in VN."}, "notes": ["The spectrum is that of independent particles, without local fields or spin–orbit coupling. The free electrons' damping isn't calculated, but taken as 0.1 eV. The transitions between bands are smeared by 0.1 eV, and their lifetimes, which would smooth peaks and dips, are left out.", "A reflectance is a flat surface's at normal incidence, and the colour is that of its mirror reflection in daylight. They and ε are means over polarisations. The film is free-standing and has that mean ε, and the sunlight is AM1.5G. The sphere is far smaller than the wavelength, and a value for a range is a mean over photon energy.", "r²SCAN puts the filled d bands of Ag too high, so any transitions from them begin too low, in a true metal by some tenths of an eV.", "The remaining notes are on the crystal's structure and ground state.", "r²SCAN puts Cu's and Ag's filled d levels too high, so such a compound's gap is typically 0.6 to 1.1 eV too narrow, and can close."], "caution": "Some of these results are doubtful; see the notes after them.", "structure": {"cell": {"a": 3.387, "b": 14.135, "c": 7.781}, "sites": [["Ag", "4a", 0, 0, 0], ["Ta", "4c", 0, 0.2627, 0.25], ["S", "4c", 0, 0.8963, 0.25], ["S", "8f", 0, 0.3266, 0.5707]], "relaxed_in": "r²SCAN", "starting_structure": "a measured one from the Crystallography Open Database"}, "values": {"unscreened_plasma_energy_of_free_electrons_eV": null, "polarisation_of_plasmon_and_onset": "none, as they are those of the mean ε", "lowest_plasmon_eV": null, "interband_onset_eV": 0.34, "reflectance_percent": {"450 nm": 38, "550 nm": 36, "633 nm": 35, "650 nm": 35}, "permittivity_at_633_nm": {"ε1": 14, "ε2": 5.0}, "interband_ε2": {"0.5 eV": 2.4, "0.75 eV": 1.6, "1 eV": 2.8, "1.25 eV": 2.9, "1.5 eV": 3.2, "2 eV": 5.1, "3 eV": 9.6, "5 eV": 12}, "colour_CIELAB": {"L*": 66, "a*": 0, "b*": -2, "C*": 2}, "sunlight_absorbed_by_an_opaque_piece_percent": 65, "daylight_through_a_10_nm_film_percent": 45, "width_of_hyperbolic_range_eV": 0.0, "absorption_of_a_small_sphere_in_water_um2_per_um3": {"400 to 700 nm": 5.4, "700 to 1350 nm": 1.5}, "mean_interband_ε2_from_800_to_2500_nm": 2.5}, "ground_state": {"method": "r²SCAN", "program": "dft", "energy_above_hull_meV_per_atom": 0, "magnetic_order": "none"}, "notes_on_the_results": {"notes": ["In this method it is a semimetal, whose few free carriers depend on how the Fermi level is smeared. Their plasma energy comes out about 0.2 eV (0.1 along a, 0.1 along b and 0.3 along c), which is too rough to count as a value, and the plasmon gets none either.", "Up to 8 eV, the mean ε₂ of the transitions between bands has a local peak of 14 at 3.6 eV. It first reaches 1 at 0.34 eV.", "At 633 nm, depending on the polarisation, it reflects 35% along a, 37% along b and 34% along c, a contrast of 4 points by the unrounded values.", "The absorption of a small sphere of it in water has no strong, clear peak between 0.5 and 5 eV, but rises to 33 μm² per μm³ by 5 eV. The sphere's plasmon needs ε₁ near −3.5 and a small ε₂.", "From 4.80 eV to 5.88 eV, ε₁ is negative for one polarisation and positive for another, and that is the widest of several such stretches. But to count as hyperbolic it has to be larger in size than ε₂ in both, and no such range is 0.05 eV wide. Within that stretch it comes nearest at 5.57 eV, where ε is 1.1 + 8.9i along a, 3.6 + 15i along b and −2.4 + 9.9i along c."]}, "run_times": {"this_property": ["r²SCAN single point with independent-particle optics (10 atoms, 320 k-points, 65 empty bands): 39 min on 4 vCPUs (AMD EPYC)."]}}